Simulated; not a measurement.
{"formula": "Ni2InSbO6", "space_group": "R3", "property": "dielectric response", "method": {"name": "r²SCAN+U (U = 2.4 eV on Ni) finite displacements for the vibrations and the Born charges, by forces and Berry phases, and HSE06 perturbation theory for the electronic permittivity, at 0 K, in its magnetic order", "program": "dft", "known_error": "In our tests of this method on magnetic insulators in which HSE06 gave a value, most of them with a U, the electronic permittivity was typically 5% from the measured one (12 crystals, whose mean errors reached 10%), and the static one typically 7% (15, many measured at room temperature, whose mean errors reached 21%)."}, "notes": ["The indices and the reflectance, at normal incidence, hold well below the gap and above the vibrations, and the polarisability is by Clausius and Mossotti's relation. A single permittivity is a mean over directions, and the single index and the reflectance follow from the mean electronic permittivity. The principal indices are listed lowest first, and the birefringence is their spread.", "Tensors have x along a and y in the plane of a and b, and a Born tensor is that of the atom at its site's listed position, with a row for each direction of the field. An element's sites are numbered in the structure's order.", "The listed frequencies are harmonic, at Γ and transverse, with each degenerate set given once. Stability away from Γ wasn't calculated.", "The static permittivity is for a cell that keeps its shape, so it leaves out any part from a piezoelectric strain.", "The values leave out spin–orbit coupling.", "The remaining notes are on the crystal's structure and ground state.", "In our tests on oxides of divalent Mn or Ni, the gap in r²SCAN with a U was mostly too narrow, by up to 1.8 eV.", "r²SCAN+U can choose the wrong magnetic order, or give one to a crystal that really has none."], "caution": "Some of these results are doubtful; see the notes after them.", "structure": {"cell": {"a": 5.228, "c": 14.066}, "sites": [["Ni", "3a", 0, 0, 0], ["Ni", "3a", 0, 0, 0.4946], ["In", "3a", 0, 0, 0.2064], ["Sb", "3a", 0, 0, 0.6972], ["O", "9b", 0.0137, 0.7162, 0.6015], ["O", "9b", 0.0254, 0.3469, 0.7625]], "relaxed_in": "r²SCAN+U (U = 2.4 eV on Ni)", "starting_structure": "a calculated one from the Materials Project"}, "values": {"static_permittivity": 10.4, "electronic_permittivity": 4.26, "ionic_permittivity": 6.14, "refractive_index": 2.06, "principal_refractive_indices": [2.049, 2.072, 2.072], "birefringence": 0.023, "reflectance_below_the_gap": 0.121, "electronic_polarisability_Å3_per_formula_unit": 13.8, "static_permittivity_tensor": [[9.67, 0, 0], [0, 9.67, 0], [0, 0, 11.9]], "electronic_permittivity_tensor": [[4.29, 0, 0], [0, 4.29, 0], [0, 0, 4.2]], "born_charges_e": [{"site": "Ni1", "mean": 1.99, "tensor": [[2.11, -0.04, 0], [0.04, 2.11, 0], [0, 0, 1.73]]}, {"site": "Ni2", "mean": 2.07, "tensor": [[1.99, 0.07, 0], [-0.07, 1.99, 0], [0, 0, 2.22]]}, {"site": "In", "mean": 3.53, "tensor": [[3.51, -0.3, 0], [0.3, 3.51, 0], [0, 0, 3.57]]}, {"site": "Sb", "mean": 4.71, "tensor": [[4.69, 0.34, 0], [-0.34, 4.69, 0], [0, 0, 4.74]]}, {"site": "O1", "mean": -2.04, "tensor": [[-1.89, 0.15, -0.25], [0.22, -2.16, -0.35], [-0.3, -0.35, -2.07]]}, {"site": "O2", "mean": -2.06, "tensor": [[-1.88, 0.05, 0.36], [0.03, -2.27, -0.35], [0.47, -0.45, -2.02]]}], "infrared_active_frequencies_cm-1": [156, 189, 204, 221, 270, 274, 300, 340, 340, 407, 417, 438, 474, 531, 545, 606, 641, 689], "permittivity_that_each_adds": [0.2, 0.39, 0.3, 0.02, 0.06, 0.82, 0.2, 0.6, 0.58, 0.04, 1.25, 0.25, 0.75, 0.14, 0.13, 0.19, 0.2, 0.0], "other_optical_frequencies_cm-1": [], "highest_polar_longitudinal_frequency_cm-1": 699}, "measured": ["The measured highest Raman-active phonon that isn't an LO mode is 702 cm⁻¹, at room temperature, by Raman spectroscopy, on a single crystal (Prosnikov et al., arXiv:1906.12327, 2019).", "A measured frequency includes anharmonicity, which a harmonic one leaves out, and a mode that the measurement doesn't see can lie higher.", "Measured: highest zone-centre phonon 702 cm⁻¹ (single crystal, 300 K, polarized Raman scattering)."], "ground_state": {"method": "r²SCAN+U", "program": "dft", "energy_above_hull_meV_per_atom": 3, "magnetic_order": "ferrimagnetic"}, "notes_on_the_results": {"notes": ["Perturbation theory here doesn't take r²SCAN with spin, so the electronic permittivity is HSE06's, on the same structure. The field's k-mesh was a little too coarse. So HSE06's response is corrected by half of the change that PBEsol+U shows from that mesh to a converged one, since HSE06's electronic permittivity changed by about that share in our tests. Uncorrected, the mean electronic permittivity is 4.23.", "Of the 6.14 that the ions add to the mean permittivity, 1.25 comes from the vibration at 417 cm⁻¹ (kinetic energy 89% O), 0.82 from that at 274 cm⁻¹ (56% Ni, 27% O and 11% Sb) and 0.75 from that at 474 cm⁻¹ (93% O). The lowest vibration that adds 0.1 or more is at 156 cm⁻¹ (49% In, 32% Ni and 13% Sb), and adds 0.20. The polar vibrations' mean frequency, weighted by what each adds and taken over inverse squares, is 306 cm⁻¹.", "The lowest optical vibration's kinetic energy is 49% In, 32% Ni and 13% Sb, and the highest one's 100% O.", "For comparison, the crystal was relaxed again and calculated wholly in PBEsol, with a U of 6.2 eV on Ni. Its volume there is 0.2% larger. That gives a mean electronic permittivity of 4.97 and a static one of 11.4, with the lowest vibration at 151 cm⁻¹. That relaxation, and any run in PBEsol with phonons or Berry phases, count in this record's times, but not in its values.", "The remaining notes are on the crystal's structure and ground state.", "Its opposed Ni moments are equal, as in an antiferromagnet, and it counts as ferrimagnetic only because no symmetry relates their sites."]}, "run_times": {"this_property": ["r²SCAN+U finite-difference Γ-point phonons with their ground state (10 atoms, 5×5×5 k-mesh, spin-polarised): 6.3 min on 16 vCPUs (AMD EPYC).", "r²SCAN+U single point with Berry-phase polarisation (10 atoms, 6×6×6 k-mesh, spin-polarised): 64 s on 4 vCPUs (AMD EPYC).", "r²SCAN+U single point with Berry-phase polarisation, 20 runs (10 atoms, 6×6×6 k-mesh, spin-polarised): 40 to 56 s each on 16 vCPUs (AMD EPYC), summing to 16 min.", "HSE06 single point (10 atoms, 50 k-points, spin-polarised): 36 s on 16 vCPUs (AMD EPYC).", "HSE06 DFPT permittivity and Born charges with their ground state (10 atoms, 50 k-points, spin-polarised): 11 min on 16 vCPUs (AMD EPYC).", "PBEsol+U single point, 3 runs (10 atoms, spin-polarised): from 9 s (98 k-points) to 18 s (7×7×7 k-mesh) on 4 vCPUs (AMD EPYC), summing to 45 s.", "PBEsol+U single point with band energies, 2 runs (10 atoms, 7×7×7 k-mesh, bands at 92 k-points, spin-polarised): 9 to 11 s each on 16 vCPUs.", "PBEsol+U single point with band energies, 2 runs (10 atoms, 7×7×7 k-mesh, bands at 25 k-points, spin-polarised): 20 to 21 s each on 4 vCPUs (AMD EPYC).", "PBEsol+U DFPT permittivity and Born charges with their ground state (10 atoms, 50 k-points, spin-polarised): 89 s on 4 vCPUs (AMD EPYC).", "PBEsol+U DFPT permittivity and Born charges with their ground state (10 atoms, 5×5×5 k-mesh, 6×6×6 k-mesh for the field's response in a reduced basis, spin-polarised): 2.8 min on 16 vCPUs (AMD EPYC).", "PBEsol+U relaxation (10 atoms, 98 k-points, spin-polarised, 5 steps): 15 s on 4 vCPUs (AMD EPYC).", "PBEsol+U DFPT Γ-point phonons, permittivity and Born charges with their ground state (10 atoms, 5×5×5 k-mesh, 6×6×6 k-mesh for the field's response in a reduced basis, spin-polarised): 3.7 min on 16 vCPUs (AMD EPYC).", "Together these used 11 vCPU-hours."]}}